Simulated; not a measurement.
{"material": "amorphous SiO₂/largely crystalline HfO₂ with an oxide layer of 75% Lu and 25% Nb", "family": "dipole layers between amorphous silica and largely crystalline hafnia", "design": {"dopant": "Lu", "codopant": "Nb", "share": 25}, "added_cations_1e14_per_cm2": {"Lu": 5.44, "Nb": 1.81}, "method": "Learned potentials made this structure. NEP89 quenched the two films, and PET-MAD relaxed them, and then, with every mass set to 25 u, melted the middle of the stack at 5000 K, held it at 3200 K for 4.5 ps, cooled it to 1400 K in 9 ps and then to 100 K, and relaxed it. r²SCAN at 500 eV (PAW, Γ point, dipole correction) then relaxed it for up to 12 steps, towards 0.12 eV/Å. Atoms tagged 0 stayed where the potentials put them, and those tagged 2 moved as one body. The undoped stacks' and crystalline oxides' values were calculated beforehand in the DFT code, with the same PAW files. A threshold shift is the vacuum step of a blank, which is the same stack with a layer of HfO₂, less this stack's.", "check_against_measurements": "This method missed its check: for six elements, differences between mean shifts were 0.32 V off, where 0.25 was allowed and predicting no change gives 0.44. That supports a large change's direction, and not its size. The other quantities are unchecked. No measured shift was compared for Lu. No measured shift was compared for Nb.", "limits": "There is no silicon channel, gate metal or fixed charge, and the layer was put at the interface by hand. The potentials have no explicit long-range electrostatics. PET-MAD's energies favour large dipoles more than r²SCAN's do, so it probably exaggerates differences between layers. The slab's free faces can set its gap. The melt's height is fixed by an assumed volume for each oxide, which the added thickness mostly repeats.", "note": "This is one small glass. Its step scatters from glass to glass by 0.6 to 1.2 V, depending on the layer, so only the mean of many is a prediction. A state's shares are as the DFT code divides it among the atoms, and another division would give other shares.", "zero_of_the_shifts": "The blank only adds HfO₂ to HfO₂, which should shift nothing, yet its vacuum step lies 0.26 ± 0.05 V from that of the stack with no layer, for an unknown cause. So the zero of these shifts is unsure by about that much, and those from the blank were mostly more negative than the measured ones. This layer's mean shift is negative from the blank and positive from the stack with no layer, so the calculation doesn't show which way it moves a threshold.", "threshold_shift_of_all_cells_V": {"mean": -0.088, "standard_error": 0.078, "cells": 126, "mean_from_the_stack_with_no_layer": 0.186}, "r2SCAN": {"vacuum_step_hafnia_less_silica_eV": -1.349, "slab_gap_eV": 3.422, "highest_filled_state_shares": {"O": 0.89, "Si": 0.01, "Hf": 0.02, "Nb": 0.0, "Lu": 0.08}, "lowest_empty_state_shares": {"O": 0.31, "Si": 0.01, "Hf": 0.04, "Nb": 0.63, "Lu": 0.01}, "threshold_shift_V": 0.342, "largest_force_left_eV_per_angstrom": 0.084, "dopants": {"Lu": {"effective_coordination_number": 5.19, "oxygen_bond_angstrom": 2.207, "share_of_its_oxygens_on_Si": 0.54, "share_of_its_oxygens_on_Hf": 0.46}, "Nb": {"effective_coordination_number": 4.67, "oxygen_bond_angstrom": 1.929, "share_of_its_oxygens_on_Si": 0.22, "share_of_its_oxygens_on_Hf": 0.67}}, "Si_O_Si_bridges": 40, "oxygens_on_one_Si": 16, "O_O_bonds": 0}, "structure_from_the_learned_potentials": {"cell_angstrom": [10.5, 10.5, 29.0], "elements": "O Si O Si O O O O O O Si O Si O O O O Si O Si O O O Si O O Si O O O O Si Si Si O O Si O Si O O O O O O O Si Si Si O Si O Si Si O Si O O O O Si O Si Si O O O O O O Si O O Hf O O Hf Hf Hf Hf O Hf O O Hf O Hf Hf Hf Hf O Hf O O O Hf O O Hf Hf O O O O O O O O O O O Hf Hf O O O O O Hf O Hf Hf O Hf Hf O O O Hf O O O O O O O Hf O O O O O O O O O O O Nb O Lu Lu O O O O O Lu O Lu Lu O Lu Nb O O", "tags": "0111001110100100101001000110011000001110001100011101000001111011111110112112122221121222211112211221122221221212112122212112111222211211111212111111111111111111111111", "positions_angstrom": [[3.092, 1.121, 7.509], [10.389, 9.942, 10.039], [5.361, 5.73, 9.695], [6.572, 8.872, 11.093], [2.183, 6.984, 5.718], [3.866, 6.94, 7.759], [1.659, 2.241, 9.567], [9.915, 8.6, 9.237], [1.284, 4.237, 11.253], [9.058, 6.115, 8.427], [2.42, 10.259, 14.974], [5.565, 9.463, 7.351], [1.804, 0.98, 8.475], [0.269, 6.454, 10.492], [3.583, 2.873, 5.695], [0.832, 9.074, 6.356], [7.131, 1.811, 9.964], [8.568, 6.41, 6.917], [2.274, 0.195, 13.421], [7.041, 9.083, 7.912], [3.903, 4.361, 7.992], [7.073, 6.922, 14.05], [1.005, 6.893, 8.03], [4.42, 4.039, 6.478], [9.868, 6.897, 6.027], [7.33, 5.94, 11.641], [5.927, 1.388, 10.975], [9.535, 0.22, 5.348], [8.294, 2.97, 7.978], [0.785, 1.915, 12.005], [5.438, 7.704, 11.373], [8.001, 0.454, 5.881], [0.483, 0.132, 6.083], [3.167, 1.306, 5.904], [6.786, 10.088, 5.143], [8.024, 4.979, 6.294], [1.651, 5.82, 11.082], [4.95, 4.98, 12.19], [4.946, 3.489, 12.905], [7.524, 7.674, 7.159], [7.779, 2.079, 5.702], [0.487, 0.898, 7.53], [6.963, 8.918, 9.506], [6.41, 8.45, 16.255], [7.997, 10.326, 7.41], [5.934, 3.531, 6.685], [3.774, 6.914, 6.114], [8.594, 2.104, 9.358], [0.601, 2.896, 10.713], [1.053, 9.302, 15.118], [7.532, 3.424, 6.626], [2.023, 6.406, 12.495], [3.947, 5.738, 8.865], [5.308, 9.598, 5.754], [4.627, 8.132, 5.402], [0.841, 7.464, 6.506], [4.285, 0.281, 5.336], [9.603, 3.115, 10.17], [6.176, 10.365, 11.558], [1.555, 10.269, 9.58], [9.351, 3.774, 15.314], [4.343, 5.45, 5.65], [10.272, 7.007, 9.093], [5.739, 6.062, 11.251], [4.451, 1.323, 10.368], [10.486, 9.8, 11.608], [9.539, 6.795, 13.182], [2.794, 5.91, 9.95], [6.34, 0.888, 16.01], [1.712, 0.873, 5.272], [8.057, 6.99, 12.695], [6.014, 2.487, 12.179], [3.716, 3.208, 21.85], [5.56, 0.22, 19.856], [10.309, 3.778, 16.657], [8.917, 8.454, 23.805], [1.92, 10.063, 19.479], [10.213, 3.203, 23.433], [2.302, 8.455, 22.332], [4.965, 3.203, 23.434], [6.437, 10.203, 22.042], [6.571, 3.176, 16.07], [0.272, 1.525, 14.99], [8.966, 6.702, 21.847], [8.787, 10.318, 19.488], [8.916, 1.456, 23.804], [10.213, 6.702, 23.432], [10.215, 10.202, 23.434], [7.55, 1.453, 22.329], [0.172, 8.454, 16.878], [2.581, 8.315, 20.172], [3.305, 3.153, 19.676], [3.8, 9.624, 15.504], [8.965, 10.202, 21.847], [3.668, 8.456, 23.808], [6.309, 5.398, 18.646], [8.314, 2.533, 15.338], [3.667, 4.96, 23.809], [2.301, 4.956, 22.333], [3.484, 6.564, 19.618], [5.333, 7.024, 19.278], [0.858, 4.954, 23.855], [3.667, 1.456, 23.807], [8.917, 4.955, 23.805], [1.188, 6.705, 22.044], [2.682, 6.135, 17.809], [8.967, 3.204, 21.846], [6.11, 8.452, 23.853], [2.214, 1.446, 20.163], [6.439, 3.203, 22.044], [0.099, 7.175, 18.534], [4.965, 10.202, 23.434], [0.825, 5.27, 17.736], [8.002, 8.466, 20.172], [6.109, 1.453, 23.855], [7.631, 5.063, 20.211], [1.188, 3.204, 22.046], [1.188, 10.205, 22.045], [7.552, 4.953, 22.329], [9.768, 1.696, 18.792], [2.3, 1.455, 22.333], [8.999, 6.715, 19.672], [0.06, 9.576, 19.76], [7.55, 8.454, 22.33], [4.443, 0.591, 16.745], [2.398, 4.924, 20.276], [4.718, 2.609, 16.902], [3.716, 10.205, 21.849], [4.964, 6.703, 23.433], [6.437, 6.703, 22.042], [3.717, 6.706, 21.849], [9.993, 4.768, 19.259], [7.331, 3.512, 18.052], [0.859, 8.454, 23.857], [5.875, 5.354, 16.592], [1.397, 10.063, 17.573], [8.679, 3.186, 19.525], [2.292, 4.511, 15.081], [7.605, 1.391, 20.274], [0.859, 1.453, 23.857], [0.644, 6.596, 16.158], [6.109, 4.952, 23.855], [4.507, 4.574, 18.886], [2.097, 3.416, 17.945], [10.278, 4.084, 14.03], [3.488, 2.736, 12.764], [5.411, 3.644, 14.469], [4.97, 1.994, 19.786], [7.404, 6.747, 15.881], [8.436, 10.111, 14.645], [0.757, 6.028, 14.097], [2.758, 0.986, 11.495], [9.165, 9.879, 17.421], [9.428, 0.688, 9.571], [6.82, 10.342, 18.408], [7.874, 6.56, 17.995], [2.629, 1.227, 15.838], [1.649, 2.817, 13.98], [7.86, 8.453, 11.986], [3.713, 4.515, 16.587], [0.712, 1.757, 17.065], [8.902, 7.86, 15.944], [10.298, 10.46, 13.589], [7.595, 9.899, 16.227], [8.256, 4.991, 15.581], [4.02, 10.308, 18.569]]}, "structure_after_r2SCAN": {"cell_angstrom": [10.5, 10.5, 29.0], "elements": "O Si O Si O O O O O O Si O Si O O O O Si O Si O O O Si O O Si O O O O Si Si Si O O Si O Si O O O O O O O Si Si Si O Si O Si Si O Si O O O O Si O Si Si O O O O O O Si O O Hf O O Hf Hf Hf Hf O Hf O O Hf O Hf Hf Hf Hf O Hf O O O Hf O O Hf Hf O O O O O O O O O O O Hf Hf O O O O O Hf O Hf Hf O Hf Hf O O O Hf O O O O O O O Hf O O O O O O O O O O O Nb O Lu Lu O O O O O Lu O Lu Lu O Lu Nb O O", "tags": "0111001110100100101001000110011000001110001100011101000001111011111110112112122221121222211112211221122221221212112122212112111222211211111212111111111111111111111111", "positions_angstrom": [[3.092, 1.121, 7.509], [10.396, 9.926, 9.99], [5.373, 5.726, 9.653], [6.663, 8.795, 11.091], [2.183, 6.984, 5.718], [3.866, 6.94, 7.759], [1.667, 2.245, 9.555], [9.906, 8.603, 9.176], [1.265, 4.239, 11.274], [9.058, 6.115, 8.427], [2.383, 10.177, 14.899], [5.565, 9.463, 7.351], [1.804, 0.98, 8.475], [0.268, 6.459, 10.475], [3.583, 2.873, 5.695], [0.832, 9.074, 6.356], [7.148, 1.762, 9.963], [8.568, 6.41, 6.917], [2.249, 0.157, 13.357], [7.041, 9.083, 7.912], [3.903, 4.361, 7.992], [7.072, 6.825, 13.882], [1.005, 6.893, 8.03], [4.42, 4.039, 6.478], [9.868, 6.897, 6.027], [7.374, 5.794, 11.524], [5.987, 1.272, 10.998], [9.535, 0.22, 5.348], [8.294, 2.97, 7.978], [0.76, 1.869, 11.955], [5.531, 7.63, 11.39], [8.001, 0.454, 5.881], [0.483, 0.132, 6.083], [3.167, 1.306, 5.904], [6.786, 10.088, 5.143], [8.024, 4.979, 6.294], [1.644, 5.821, 11.062], [4.963, 4.911, 12.121], [4.919, 3.422, 12.831], [7.524, 7.674, 7.159], [7.779, 2.079, 5.702], [0.487, 0.898, 7.53], [6.964, 8.903, 9.495], [6.349, 8.367, 16.057], [7.997, 10.326, 7.41], [5.934, 3.531, 6.685], [3.774, 6.914, 6.114], [8.598, 2.095, 9.351], [0.603, 2.896, 10.704], [1.012, 9.218, 14.999], [7.532, 3.424, 6.626], [2.053, 6.446, 12.446], [3.947, 5.738, 8.865], [5.308, 9.598, 5.754], [4.627, 8.132, 5.402], [0.841, 7.464, 6.506], [4.285, 0.281, 5.336], [9.608, 3.111, 10.155], [6.354, 10.291, 11.621], [1.564, 10.254, 9.549], [9.302, 3.687, 15.206], [4.343, 5.45, 5.65], [10.267, 7.009, 9.079], [5.781, 5.989, 11.206], [4.517, 1.099, 10.392], [10.521, 9.731, 11.546], [9.564, 6.58, 13.099], [2.785, 5.879, 9.933], [6.277, 0.827, 15.771], [1.712, 0.873, 5.272], [8.113, 6.83, 12.573], [6.014, 2.405, 12.172], [3.624, 3.176, 21.661], [5.479, 0.146, 19.698], [10.254, 3.731, 16.555], [8.825, 8.423, 23.616], [1.826, 10.025, 19.33], [10.122, 3.172, 23.244], [2.21, 8.424, 22.143], [4.874, 3.172, 23.245], [6.345, 10.172, 21.853], [6.541, 3.071, 15.954], [0.246, 1.434, 14.933], [8.874, 6.671, 21.658], [8.705, 10.279, 19.288], [8.824, 1.425, 23.615], [10.122, 6.671, 23.243], [10.123, 10.171, 23.244], [7.459, 1.422, 22.14], [0.098, 8.385, 16.738], [2.486, 8.267, 19.99], [3.253, 3.109, 19.5], [3.75, 9.52, 15.421], [8.874, 10.171, 21.658], [3.576, 8.425, 23.619], [6.246, 5.39, 18.479], [8.293, 2.42, 15.254], [3.575, 4.929, 23.62], [2.209, 4.925, 22.144], [3.423, 6.532, 19.434], [5.271, 7.01, 19.107], [0.766, 4.922, 23.666], [3.575, 1.425, 23.618], [8.825, 4.924, 23.616], [1.097, 6.674, 21.855], [2.664, 6.081, 17.623], [8.875, 3.172, 21.657], [6.018, 8.421, 23.664], [2.103, 1.427, 19.976], [6.347, 3.172, 21.855], [0.06, 7.122, 18.404], [4.873, 10.171, 23.245], [0.79, 5.213, 17.627], [7.89, 8.437, 19.984], [6.018, 1.422, 23.666], [7.55, 5.034, 20.04], [1.096, 3.172, 21.856], [1.096, 10.174, 21.856], [7.46, 4.922, 22.14], [9.688, 1.651, 18.63], [2.209, 1.423, 22.144], [8.94, 6.688, 19.5], [-0.043, 9.507, 19.587], [7.459, 8.423, 22.14], [4.44, 0.506, 16.628], [2.299, 4.89, 20.076], [4.688, 2.524, 16.837], [3.624, 10.173, 21.66], [4.873, 6.671, 23.244], [6.345, 6.672, 21.853], [3.625, 6.675, 21.66], [9.916, 4.727, 19.121], [7.263, 3.475, 17.902], [0.767, 8.422, 23.668], [5.821, 5.342, 16.446], [1.3, 10.023, 17.435], [8.606, 3.147, 19.361], [2.271, 4.427, 14.944], [7.524, 1.347, 20.084], [0.767, 1.421, 23.668], [0.59, 6.522, 16.049], [6.018, 4.921, 23.666], [4.469, 4.541, 18.778], [2.07, 3.377, 17.776], [10.263, 3.959, 13.944], [3.47, 2.67, 12.642], [5.302, 3.594, 14.413], [4.883, 1.908, 19.714], [7.352, 6.668, 15.713], [8.377, 10.032, 14.47], [0.806, 5.899, 14.025], [2.749, 0.901, 11.434], [9.061, 9.788, 17.265], [9.451, 0.686, 9.556], [6.681, 10.332, 18.166], [7.838, 6.517, 17.828], [2.621, 1.151, 15.738], [1.636, 2.702, 13.898], [7.996, 8.299, 11.862], [3.71, 4.46, 16.419], [0.701, 1.725, 16.976], [8.855, 7.781, 15.784], [10.259, 10.418, 13.499], [7.517, 9.826, 16.039], [8.169, 4.874, 15.439], [3.918, 10.26, 18.446]]}, "run_times": ["melt and quench of 2 cells with the learned potential PET-MAD, 64 runs (166 atoms): 3,004 to 6,030 s each on 4 vCPUs (AMD EPYC).", "r²SCAN relaxation, 127 runs (166 atoms): 113 to 1,209 s each on 16 vCPUs (AMD EPYC, Intel Xeon).", "HSE06 single point, 4 runs (166 atoms): 428 to 587 s each on 16 vCPUs (AMD EPYC)."]}